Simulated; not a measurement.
{"formula": "Ag4SiO4", "space_group": "P4_2/n", "property": "lattice thermal conductivity", "of": {"temperature_K": 600}, "method": {"name": "the phonons' Boltzmann equation with three-phonon, four-phonon and isotope scattering, and wave-like tunnelling between branches, on forces from r²SCAN", "program": "The DFT code, phono3py 4.13 and FourPhonon 1.3, with our own scripts for the force constants", "known_error": "In our tests near 300 K, some in PBEsol, crystals that were too anharmonic for this method or had imaginary modes came out at 0.3 to 4 times the measured value."}, "notes": ["Wavevectors q are in the reciprocal axes of the conventional cell.", "The remaining notes are on the crystal's structure and ground state.", "r²SCAN puts Cu's and Ag's filled d levels too high, so such a compound's gap is typically 0.8 to 1.5 eV too narrow, and can close."], "caution": "Some of these results are doubtful; see the notes after them.", "values": {"conductivity_W_per_m_K": null}, "structure": {"origin_choice": 2, "cell": {"a": 7.415, "c": 4.758}, "sites": [["Ag", "8g", 0.0733, 0.6389, 0.208], ["Si", "2a", 0.25, 0.25, 0.25], ["O", "8g", 0.0794, 0.1871, 0.0549]], "relaxed_in": "r²SCAN", "starting_structure": "a measured one from the Crystallography Open Database"}, "ground_state": {"method": "r²SCAN", "program": "dft", "energy_above_hull_meV_per_atom": 0, "magnetic_order": "none"}, "notes_on_the_results": {"notes": ["The conductivity isn't settled, since the calculation gives its phonons a mean width of 14.3% of their frequencies, which is too wide for the method, whose limit is 8%. That width may be the method's error, since the crystal has stiff bonds, with phonons up to 919 cm⁻¹, and where such bonds swing, as in a molecular ion, this method can overstate four-phonon scattering. Without four-phonon scattering, whose calculated rates are unsure once they are so high, the mean width would be 5.3%. The fitted force constants give no imaginary phonon.", "The solution itself came to 0.73 W/(m K), as a mean over directions. That and the figures below may be far off, and count as no values. In our tests, crystals that were too anharmonic mostly came out at 0.4 to 0.9 times their measured conductivities, but CuI at 4 times. The force constants were fitted to the forces in 78 randomly displaced supercells, with Born charges found by perturbation theory with r²SCAN.", "By direction, the solution came to 0.80 W/(m K) in the plane of a and b, and 0.58 along c.", "The heat capacity is 2.64 MJ/(m³ K). In displacements as large as classical thermal motion's, the cubic forces are 27% of the harmonic ones. The strongest bonds set that figure, which says little of a loosely held atom. Over all the modes, most of which carry little heat, the phonons' widths are on average 14.3% of their frequencies, and would be 5.3% without four-phonon scattering. Four-phonon collisions make 33% of the scattering of those that carry the heat.", "Half of the heat is carried by phonons below 43 cm⁻¹, and nine tenths below 341, in a spectrum that reaches 919 and whose widest gap runs from 530 to 819. Half is carried by free paths of over 1.1 nm, in modes that hold 2.8% of the heat capacity. Half is carried by phonons that are faster than 1.4 km/s, and half by those that live longer than 0.99 ps. These medians follow whichever modes still carry the heat, so more scattering can raise them.", "By frequency, in steps of 50 cm⁻¹ from zero, the shares of the heat are 52, 8, 15, 1, 9, 5, 1, 0, 3 and 1%, with 5% above 500. By branch, counted from the lowest at each wavevector, the first 6 carry 19, 21, 11, 1, 1 and 1%, and the other 48 together 47%.", "These are the 8 modes with the largest shares of the heat on this mesh of 441 wavevectors, each with its number of equivalent wavevectors, its frequency, speed and lifetime, and their joint share: branch 2 at q = (1/7, 0, 0), ×4, 12 cm⁻¹, 1.9 km/s, 14 ps, 3.8%; branch 3 at q = (1/7, 0, 0), ×4, 24 cm⁻¹, 3.5 km/s, 3.7 ps, 3.4%; branch 2 at q = (1/7, 0, 1/9), ×8, 17 cm⁻¹, 1.6 km/s, 6.8 ps, 2.7%; branch 2 at q = (1/7, 1/7, 1/9), ×8, 17 cm⁻¹, 1.5 km/s, 8.9 ps, 2.5%; branch 1 at q = (1/7, 0, 1/9), ×8, 12 cm⁻¹, 1.2 km/s, 11 ps, 2.2%; branch 1 at q = (1/7, 0, 0), ×4, 10 cm⁻¹, 1.6 km/s, 10 ps, 2.0%; branch 3 at q = (1/7, 0, 1/9), ×8, 34 cm⁻¹, 2.7 km/s, 1.7 ps, 1.9%; branch 2 at q = (1/7, 1/7, 0), ×4, 15 cm⁻¹, 1.7 km/s, 8.1 ps, 1.5%. The modes nearest Γ also stand for the longer waves that the mesh misses, so their shares, and those of the lowest frequencies, depend on the mesh. The four-phonon rates are sampled at random, so the lifetime and share of a mode that is scattered mostly that way can be far off.", "It would be 34% higher without four-phonon scattering, the same with one isotope of each element, and the same by relaxation times. Tunnelling between modes gives 56% of it, or 0.41 W/(m K), which is left out of the shares of the heat above. Our own correction for the longest sound waves, which phono3py's mesh samples poorly, gives 4% of the conductivity. In grains of 100 nm, whose walls scatter every phonon, it is 0.71 W/(m K), or 97% as much. Of the heat in those grains, tunnelling aside, half is carried below 52 cm⁻¹ and nine tenths below 347, and the lowest three branches carry 48%. With the bulk crystal's tunnelling, the conductivity within such a grain is 0.78 W/(m K) along a, 0.78 along b and 0.56 along c. Tunnelling isn't calculated again for the mean values without four-phonon scattering, with one isotope of each element and in grains, but is held at 0.41 W/(m K).", "By the fitted force constants, the lowest optical mode at Γ is 46 cm⁻¹, with 100% of its kinetic energy on Ag; and the lowest mode of the waves that double the cell, at X, is 32 cm⁻¹, with 81% of its kinetic energy on Ag and 14% on O. Under 40 cm⁻¹ the fit can be off by tens of cm⁻¹, and can hide a weak instability.", "At 600 K its phonons are strongly damped. Heat then also shifts their frequencies, which is left out, and can change the value by a third or more. The widths and the four-phonon share may be too high, and the conductivity too low, since the crystal has stiff bonds, with phonons up to 919 cm⁻¹, and where such bonds swing, as in a molecular ion, this method can overstate four-phonon scattering.", "A separate calculation of its harmonic spectrum, by frozen waves, found no imaginary mode at its own wavevectors."]}, "run_times": {"this_property": ["Drawing of randomly displaced supercells: 2 s on 4 vCPUs (AMD EPYC).", "r²SCAN single point, 82 runs: from 12 s (54 atoms, 2×2×2 k-mesh) to 1.7 min (90 atoms, 2×2×2 k-mesh) on 16 vCPUs (AMD EPYC), summing to 38 min.", "r²SCAN DFPT permittivity and Born charges with their ground state (18 atoms, 90 k-points, further k-points of its own for the field's response): 2.4 min on 4 vCPUs (Intel Xeon 6975P-C).", "phono3py and FourPhonon, phonon Boltzmann transport with three-phonon scattering and randomly sampled four-phonon processes, after a fit of force constants to given forces (18 atoms, 441 three-phonon q-points): 4.1 min on 16 vCPUs (Intel Xeon).", "Together these used 11 vCPU-hours."]}}